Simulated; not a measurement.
{"formula": "CaBiO2(NO3)", "space_group": "Imm2", "property": "effective masses", "method": {"name": "r²SCAN+rVV10 without spin–orbit coupling or phonons, as the bare bands' conductivity masses, averaged over each edge's carriers at 300 K", "program": "The DFT code and BoltzTraP2 26.3.1"}, "notes": ["The layers lie in the ab plane.", "A carrier's mass is the harmonic mean over directions.", "The distance to the next band is the least at one k-point, among the states within 0.1 eV of the edge.", "Spin–orbit coupling on its heavy atoms can change the masses markedly.", "Coordinates of k are in the reciprocal axes of the conventional cell.", "The remaining notes are on the crystal's structure and ground state.", "Without spin–orbit coupling, a wide gap in r²SCAN+rVV10 of an oxide of Bi is typically within about 10% of the measured edge of absorption.", "With spin–orbit coupling a gap in r²SCAN+rVV10 is usually too narrow, so it needn't be nearer the real one than the gap without."], "caution": "Some of these results are doubtful; see the notes after them.", "structure": {"cell": {"a": 3.641, "b": 4.434, "c": 14.381}, "sites": [["Ca", "2a", 0, 0, 0], ["Bi", "2a", 0, 0, 0.3545], ["N", "2a", 0, 0, 0.6715], ["O", "2a", 0, 0, 0.5828], ["O", "2b", 0, 0.5, 0.4095], ["O", "2b", 0, 0.5, 0.9381], ["O", "4d", 0, 0.2426, 0.7134]], "relaxed_in": "r²SCAN+rVV10", "starting_structure": "a calculated one from the Alexandria database"}, "values": {"electron_mass_mₑ": 1.1, "electron_masses_by_direction_mₑ": {"along b": 0.85, "along c": 0.99, "along a": 1.9}, "electron_mass_within_layers_mₑ": 1.2, "electron_density_of_states_mass_mₑ": 1.8, "effective_density_of_conduction_states_at_300_K_per_cm3": 6e+19, "conduction_bottom_at": "near k = (0.27, 0, 1)", "distance_to_the_next_conduction_band_eV": 1.46, "hole_mass_mₑ": 4.9, "hole_masses_by_direction_mₑ": {"along b": 3.3, "along a": 3.8, "along c": 19}, "hole_mass_within_layers_mₑ": 3.5, "hole_density_of_states_mass_mₑ": 10, "effective_density_of_valence_states_at_300_K_per_cm3": 8.2e+20, "valence_top_at": "near k = (0.45, 0, 1)", "distance_to_the_next_valence_band_eV": 0.13}, "ground_state": {"method": "r²SCAN+rVV10", "program": "dft", "energy_above_hull_meV_per_atom": 119, "magnetic_order": "none"}, "notes_on_the_results": {"notes": ["HSE06 puts the valence top near k = (0, 0.4, 0), so the holes' masses may differ from these."], "on_the_method": {"known_error": "We have no test on bands as narrow as its holes', whose masses depend strongly on the functional, and whose real carriers often hop as small polarons."}}, "run_times": {"this_property": ["r²SCAN+rVV10 single point with band energies, 2 runs (8 atoms, 80 k-points): 6 s (bands at 2 k-points) and 12 s (bands at 93 k-points) on 4 vCPUs (AMD EPYC).", "r²SCAN+rVV10 single point with band energies, 4 runs (8 atoms, 80 k-points): from 8 s (bands at 208 k-points) to 11 s (bands at 320 k-points) on 16 vCPUs (AMD EPYC), summing to 37 s.", "BoltzTraP2, band interpolation and Boltzmann transport (8 atoms, 3 bands, 538 irreducible k-points): 6 s on 4 vCPUs (Intel Xeon).", "Together these used 11 vCPU-minutes."]}}